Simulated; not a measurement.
{"series": "The hops that limit the travel of guests with a vacancy of Rh in fcc Rh", "what_changes": "the guest", "about": "These values are gathered from the members' own records, and the series may have further members that aren't given here. A pair of members is compared in the methods that have both. The methods disagree on it if two put it in opposite orders, each by more than any stated margin, and it's otherwise too close to tell if one is within that margin. Signs are counted likewise. A percentage is null where the mean size is within the margin. Agreement between methods doesn't show that they're right.", "quantities": [{"quantity": "the migration volume, in Å³", "methods_and_checks": ["Plane-wave PAW DFT, from supercells' stresses, with each method on its own lattice. This kind missed its check against measurements. The main methods missed five measured migration volumes, all small and four of them in metals, by 93% of their mean size on average, and one in its sign. PBEsol came within 15% on average of ten activation volumes of diffusion in Cu, Ag, Au and Al, but those are mostly the vacancy's formation. Five interstitials' anisotropies at rest in bcc metals came within 4% on average, though four were measured only as one range. No compound or saddle's anisotropy was checked. The k-mesh suits the barrier and the migration volume, in which its error mostly cancels, but is coarse for each state's own relaxation volume and dipole. "], "members": [{"member": "Ag on a site of Rh paired with a vacancy of Rh", "note": "The atom that moves most is Rh.", "PBEsol": 2.7, "r²SCAN": 2.9, "RPBE": 3.0}, {"member": "Al on a site of Rh paired with a vacancy of Rh", "note": "The atom that moves most is Rh.", "PBEsol": 1.9, "r²SCAN": 2.1, "RPBE": 2.3}, {"member": "Au on a site of Rh paired with a vacancy of Rh", "note": "The atom that moves most is Rh.", "PBEsol": 2.8, "r²SCAN": 3.0, "RPBE": 3.1}, {"member": "Co on a site of Rh paired with a vacancy of Rh", "note": "The atom that moves most is Rh.", "PBEsol": 2.1, "r²SCAN": 2.1, "RPBE": 2.4}, {"member": "Cr on a site of Rh paired with a vacancy of Rh", "note": "The atom that moves most is Rh.", "PBEsol": 2.4, "r²SCAN": 2.1, "RPBE": 2.1}, {"member": "Cu on a site of Rh paired with a vacancy of Rh", "note": "The atom that moves most is Rh.", "PBEsol": 1.9, "r²SCAN": 2.1, "RPBE": 2.2}, {"member": "Ga on a site of Rh paired with a vacancy of Rh", "note": "The atom that moves most is Rh.", "PBEsol": 2.1, "r²SCAN": 2.3, "RPBE": 2.4}, {"member": "Ge on a site of Rh paired with a vacancy of Rh", "note": "The atom that moves most is Rh.", "PBEsol": 2.3, "r²SCAN": 2.6, "RPBE": 2.7}, {"member": "In on a site of Rh paired with a vacancy of Rh", "note": "The atom that moves most is Rh.", "PBEsol": 2.8, "r²SCAN": 2.9, "RPBE": 3.1}, {"member": "Mg on a site of Rh paired with a vacancy of Rh", "note": "The atom that moves most is Rh.", "PBEsol": 2.7, "r²SCAN": 2.9, "RPBE": 3.0}, {"member": "Mn on a site of Rh paired with a vacancy of Rh", "note": "The atom that moves most is Rh.", "PBEsol": 1.9, "r²SCAN": 2.1, "RPBE": 2.2}, {"member": "Mo on a site of Rh paired with a vacancy of Rh", "note": "The atom that moves most is Mo.", "PBEsol": 2.0, "r²SCAN": 2.2, "RPBE": 2.2}, {"member": "Nb on a site of Rh paired with a vacancy of Rh", "note": "The atom that moves most is Rh.", "PBEsol": 2.8, "r²SCAN": 3.0, "RPBE": 3.2}, {"member": "Ni on a site of Rh paired with a vacancy of Rh", "note": "The atom that moves most is Rh.", "PBEsol": 2.1, "r²SCAN": 2.2, "RPBE": 2.4}, {"member": "Pd on a site of Rh paired with a vacancy of Rh", "note": "The atom that moves most is Rh.", "PBEsol": 2.8, "r²SCAN": 3.0, "RPBE": 3.1}, {"member": "Pt on a site of Rh paired with a vacancy of Rh", "note": "The atom that moves most is Rh.", "PBEsol": 2.8, "r²SCAN": 3.0, "RPBE": 3.2}, {"member": "Re on a site of Rh paired with a vacancy of Rh", "note": "The atom that moves most is Re.", "PBEsol": 2.5, "r²SCAN": 3.1, "RPBE": 3.1}, {"member": "Ru on a site of Rh paired with a vacancy of Rh", "note": "The atom that moves most is Ru.", "PBEsol": 2.8, "r²SCAN": 3.8, "RPBE": 3.5}, {"member": "Si on a site of Rh paired with a vacancy of Rh", "note": "The atom that moves most is Rh.", "PBEsol": 2.4, "r²SCAN": 2.6, "RPBE": 2.9}, {"member": "Sn on a site of Rh paired with a vacancy of Rh", "note": "The atom that moves most is Rh.", "PBEsol": 2.8, "r²SCAN": 3.0, "RPBE": 3.2}, {"member": "Ta on a site of Rh paired with a vacancy of Rh", "note": "The atom that moves most is Rh.", "PBEsol": 2.8, "r²SCAN": 3.0, "RPBE": 3.1}, {"member": "Ti on a site of Rh paired with a vacancy of Rh", "note": "The atom that moves most is Rh.", "PBEsol": 2.4, "r²SCAN": 2.6, "RPBE": 2.8}, {"member": "W on a site of Rh paired with a vacancy of Rh", "note": "The atom that moves most is W.", "PBEsol": 1.9, "r²SCAN": 2.1, "RPBE": 2.2}, {"member": "Zn on a site of Rh paired with a vacancy of Rh", "note": "The atom that moves most is Rh.", "PBEsol": 1.9, "r²SCAN": 2.1, "RPBE": 2.2}, {"member": "Zr on a site of Rh paired with a vacancy of Rh", "note": "The atom that moves most is Rh.", "PBEsol": 2.9, "r²SCAN": 3.1, "RPBE": 3.2}, {"member": "a vacancy of Rh", "note": "The hop is a nearest neighbour's into the vacancy, and no other path was searched.", "PBEsol": 2.8, "r²SCAN": 3.0, "RPBE": 3.1}, {"member": "vanadium on a site of Rh paired with a vacancy of Rh", "note": "The atom that moves most is Rh.", "PBEsol": 2.6, "r²SCAN": 2.8, "RPBE": 3.0}], "agreement": {"margin": 0.7, "all methods": {"on_each_member's_sign": {"agree": 27, "disagree": 0}, "on_each_pair's_order": {"agree": 70, "disagree": 0, "too_close_to_tell": 281}}, "r²SCAN against PBEsol": {"on_each_member's_sign": {"agree": 27, "disagree": 0}, "on_each_pair's_order": {"agree": 72, "disagree": 0, "too_close_to_tell": 279}, "mean_difference": 0.215, "mean_absolute_difference_as_percent_of_the_mean_size": 9.7, "mean_absolute_difference_in_changes_between_members_as_percent_of_their_mean_size": null}, "RPBE against PBEsol": {"on_each_member's_sign": {"agree": 27, "disagree": 0}, "on_each_pair's_order": {"agree": 71, "disagree": 0, "too_close_to_tell": 280}, "mean_difference": 0.333, "mean_absolute_difference_as_percent_of_the_mean_size": 14.6, "mean_absolute_difference_in_changes_between_members_as_percent_of_their_mean_size": null}}}]}